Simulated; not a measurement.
{"material": "amorphous As₂₀Sb₁₁Te₆₉", "nominal_atomic_percent": {"As": 20.0, "Sb": 11.0, "Te": 69.0}, "how_its_cells_were_made": "A learned potential (a NEP) cooled 6 melts of about 100 atoms (starting temperature 1200 K) at 0.7 K/ps, under 0.3 GPa, and another, PET-MAD, annealed them. VASP, in r²SCAN+rVV10 without spin, then relaxed each glass's atoms and volume at 0 K. The melts were cooled under a load, which was chosen to bring six trial glasses near their measured densities. So fast a quench leaves more disorder than a real glass has, and the composition may really crystallise or unmix.", "cells": 6, "density": {"method": "The volume that VASP's r²SCAN+rVV10 gave after the learned potential's quench.", "known_error": "It was about 4% under the measured density in 32 chalcogenide glasses and films.", "g_per_cm3": 5.65}, "thermal_conductivity": {"method": "Calculated by the harmonic theory of Allen and Feldman, in r²SCAN+rVV10 without spin, by our plane-wave PAW DFT code. That relaxed each cell's atoms again at its volume, to 0.003 eV/Å, and found its force constants by perturbation theory, at 300 eV and Γ. They were interpolated to 4×4×4 wavevectors, with the long-ranged forces of the Born charges. Those forces are left out in cells 1, 4, 5 and 6, and the levels there are smeared by 0.05 eV. A mode's diffusivity sums its couplings to the others by the heat flux, and we gave that sum's delta function a Gaussian's standard deviation of 0.26 to 0.28 meV, which is four spacings of the lower half of the modes. The modes have Bose–Einstein statistics, and the structure is frozen at every temperature. Anharmonicity, the long free paths of sound waves, any electrons' heat and a film's interfaces are left out.", "known_error": "It usually reads low, and it failed its check on changes. For about 35 chalcogenide glasses and films at room temperature, it gave a median of about 0.75 of the measured value, and 0.6 to 1.15 for eight in ten. Most bulk selenides read about 0.7, as did Ge₂Sb₂Te₅, the best-measured film, while one laboratory's films and two Te-rich glasses mostly read high. It followed the changes among bulk Ge–Ga–Se glasses, but among like tellurides it did worse than assuming none. Other temperatures are unchecked, and many such glasses soften or crystallise below 600 K.", "numerical_tests": "In tests on about ten chalcogenide cells, another k-point moved the value at 300 K by up to 4%, and the recommended 500 eV by about 1% at most. Leaving out the Born charges' forces lowered it by 2 to 6%. VASP's force constants, with our own sum, gave 7% more in one cell. Twice the atoms moved GeSe₂'s by −1 ± 3%.", "cautions": ["Some of these results are doubtful; see the notes after them."], "at_300_k_w_per_m_k": 0.14, "its_standard_error_over_the_cells": 0.003, "by_cell_at_300_k_w_per_m_k": {"1": 0.147, "2": 0.143, "3": 0.141, "4": 0.146, "5": 0.137, "6": 0.128}, "thermal_diffusivity_at_300_k_mm2_per_s": 0.119, "by_temperature_w_per_m_k": {"100 K": 0.133, "150 K": 0.137, "200 K": 0.139, "250 K": 0.14, "300 K": 0.14, "400 K": 0.141, "500 K": 0.141, "600 K": 0.141}, "notes_on_the_results": {"cautions": ["In cells 1, 3 and 5, some interpolated modes away from Γ are imaginary, and are left out.", "Cell 4: Its response to a field was very uneven, or off by over 10% by the program's estimate, so it was run again without the field."]}}, "minimum_thermal_conductivity": {"method": "Cahill and Pohl's formula, for comparison, with the speeds of sound from Voigt's averages of VASP's r²SCAN+rVV10 elastic constants. For those a learned potential proposed how the ions follow a strain.", "known_error": "It reads high. For about 35 chalcogenides, the value at 300 K was a median 1.3 times the measured one, and 1.1 to 2.1 for eight in ten. Such cells' Young's moduli average about 14% under the measured ones, so the speeds are probably a little low.", "longitudinal_and_transverse_speeds_km_per_s": [2.2, 1.17], "at_300_k_w_per_m_k": 0.24, "at_high_temperature_w_per_m_k": 0.24}, "thermodynamics": {"method": "Our harmonic sums over the same r²SCAN+rVV10 modes of our DFT code, at constant volume.", "known_error": "They weren't checked against measurements. They leave out anharmonicity, expansion, the glass transition and the configurational entropy.", "heat_capacity_j_per_g_k": {"100 K": 0.176, "150 K": 0.195, "200 K": 0.203, "250 K": 0.207, "300 K": 0.209, "400 K": 0.211, "500 K": 0.212, "600 K": 0.213}, "vibrational_entropy_at_300_k_j_per_k_and_mole_of_atoms": 49.3, "zero_point_energy_mev_per_atom": 18.3}, "vibrations": {"method": "Our sums over the same harmonic r²SCAN+rVV10 modes and Allen–Feldman diffusivities of our DFT code, with the cells pooled. A participation ratio is 1 where all atoms share a mode's energy equally.", "known_error": "They weren't checked against measurements. In four cells of various glasses, VASP's wavenumbers agreed within about 5 cm⁻¹ (root mean square). So small a cell describes the lowest band poorly, and overstates a localised mode's participation ratio.", "columns": ["per cent of the modes", "their mean diffusivity in mm²/s", "per cent of the conductivity at 300 K", "their mean participation ratio at Γ", "per cent of the infrared intensity at Γ, by the Born charges of cells 2 and 3"], "by_wavenumber_per_cm": {"0 to 20": [3.8, 0.459, 15.2, 0.42, 1.4], "20 to 40": [12.9, 0.26, 28.9, 0.49, 4.7], "40 to 60": [16.4, 0.177, 24.9, 0.47, 8.7], "60 to 80": [15.2, 0.123, 16.0, 0.43, 11.0], "80 to 100": [10.1, 0.071, 6.1, 0.31, 11.0], "100 to 120": [6.8, 0.041, 2.3, 0.18, 14.9], "120 to 140": [6.8, 0.043, 2.4, 0.17, 17.0], "140 to 160": [8.2, 0.03, 2.1, 0.16, 14.5], "160 to 180": [7.8, 0.019, 1.2, 0.12, 9.3], "180 to 200": [6.3, 0.011, 0.6, 0.08, 4.2], "200 to 220": [3.6, 0.005, 0.1, 0.05, 2.8], "220 to 240": [1.4, 0.001, 0.0, 0.03, 0.3], "240 to 260": [0.5, 0.0, 0.0, 0.02, 0.3], "260 to 280": [0.1, 0.0, 0.0, 0.02, 0.0]}}, "run_times": ["r²SCAN+rVV10 relaxation, perturbation theory and Allen–Feldman sums in our DFT code, 4 runs (97 to 103 atoms): 1,034 to 3,493 s each on 16 vCPUs (AMD EPYC).", "r²SCAN+rVV10 relaxation, perturbation theory with a field and Allen–Feldman sums in our DFT code, 3 runs (97 to 103 atoms): 1,307 to 3,979 s each on 16 vCPUs (AMD EPYC)."]}